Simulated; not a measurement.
{"formula": "CrRh6Ir2", "space_group": "C2/m", "property": "relaxed structure and formation energy", "method": {"name": "r²SCAN", "program": "dft", "known_error": "On magnetic metals in our tests, it missed measured formation enthalpies by 0.08 eV per atom and volumes by 2% on average. Its competing phases and elements may have used any of our builds. Put on one zero, their energies agreed within 0.13 meV per atom in nine of ten, but about one magnetic run in fifty ended in another state."}, "notes": ["A learned potential took the relaxation's first steps, and DFT finished it. No distortion of lower symmetry was looked for, except any that an order of spins or orbitals brings, so the crystal may be unstable against one.", "The values with spin–orbit coupling rest on a further run, with no atom moved and the spins started along c. All the others leave it out.", "The hull is built from a list of measured and predicted phases of these elements, in the same method. Most of those were relaxed by a learned potential and then loosely by DFT, which in a few left the potential's cell as it was.", "In our tests the cohesive energies of 22 transition metals missed by 0.4 eV per atom on average, and a compound carries its elements' errors in proportion.", "The states at the Fermi level are averaged over about 0.1 eV.", "A label such as Rh1 counts that element's sites, in the structure's order.", "The formation energy is relative to antiferromagnetic bcc Cr, fcc Rh and fcc Ir.", "Our list of phases has no other structure of this formula, so none was compared.", "r²SCAN puts the magnetic metals Cr, Fe and Co too low in energy beside many of their compounds, so one that has been made can seem unstable, most of all where that element is among its competing phases. In our tests, the formation energies of CoSb, Co₂P, Zr₂Co, HfCo₂, FeGe, FeSi and Cr₃Si lay about 0.1 to 0.2 eV per atom above measured ones, but those of Pt's alloys with Cr or Fe (CrPt₃, FePt, FePt₃ and Fe₃Pt) lay about as far below.", "r²SCAN can give a metal moments that are too large, or that the real one lacks, and can choose the wrong order."], "values": {"formation_energy_eV_per_atom": -0.066, "energy_above_hull_meV_per_atom": 30, "cohesive_energy_eV_per_atom": 5.66, "band_gap_eV": 0.0, "states_at_fermi_level_per_eV_per_atom": 1.08, "unenhanced_sommerfeld_coefficient_mJ_per_K2_per_mol_of_atoms": 2.54, "density_g_per_cm3": 14.16, "volume_Å3_per_atom": 13.73, "magnetic_order": "antiferromagnetic", "kind_of_order_is_decided_in_this_method": true, "net_moment_μB_per_formula_unit": 0.0, "formation_energy_with_spin_orbit_eV_per_atom": -0.071, "band_gap_with_spin_orbit_eV": 0.0, "states_at_fermi_level_with_spin_orbit_per_eV_per_atom": 1.08, "dimensions_of_bonding": 3, "is_polar": false, "nearest_neighbours_Å": {"Rh–Ir": 2.62, "Cr–Rh": 2.64, "Rh–Rh": 2.65}, "neighbours": {"Cr": "6 Rh (4 at 2.64 and 2 at 2.66 Å), 4 Ir at 2.64 Å and 2 Cr at 2.70 Å [cuboctahedron]", "Rh1": "7 Rh at 2.65 to 2.73 Å, 1 Cr at 2.66 Å and 4 Ir (2 at 2.68 and 2 at 2.73 Å) [anticuboctahedron]", "Rh2": "3 Ir (2 at 2.67 and 1 at 2.77 Å) and 9 Rh at 2.67 to 2.73 Å [anticuboctahedron]", "Rh3": "1 Ir at 2.62 Å, 2 Cr at 2.64 Å and 9 Rh at 2.65 to 2.80 Å [cuboctahedron]", "Ir": "8 Rh at 2.62 to 2.77 Å, 2 Cr at 2.64 Å and 2 Ir at 2.70 Å [anticuboctahedron]"}, "lowest_mixture_of_other_formulas": [{"formula": "Rh", "share_of_atoms": 0.556}, {"formula": "CrIr3", "space_group": "Pm-3m", "share_of_atoms": 0.296, "formation_energy_eV_per_atom": -0.249, "structure_is_from": "the Materials Project"}, {"formula": "CrRh3", "space_group": "Pm-3m", "share_of_atoms": 0.148, "formation_energy_eV_per_atom": -0.155, "structure_is_from": "the Materials Project"}], "energy_above_that_mixture_meV_per_atom": 30}, "structure": {"cell": {"a": 13.993, "b": 2.697, "c": 6.73, "beta": 103.3}, "sites": [["Cr", "2a", 0, 0, 0], ["Rh", "4i", 0.0731, 0, 0.6684], ["Rh", "4i", 0.2565, 0, 0.3279], ["Rh", "4i", 0.338, 0, 0.0021], ["Ir", "4i", 0.4084, 0, 0.6735]], "relaxed_in": "r²SCAN", "before_relaxation": {"source": "a calculated one from the Alexandria database", "space_group": "C2/m", "cell": {"a": 14.089, "b": 2.715, "c": 6.787, "beta": 103.57}, "sites": [["Cr", "2a", 0, 0, 0], ["Rh", "4i", 0.073, 0, 0.6672], ["Rh", "4i", 0.2568, 0, 0.3293], ["Rh", "4i", 0.3396, 0, 0.0045], ["Ir", "4i", 0.4096, 0, 0.6788]]}}, "run_times": {"relaxation_and_ground_state": ["The learned potential PET-OMat, first guess at the structure, which DFT may not use (9 atoms): 15 s on 4 vCPUs (Intel Xeon).", "r²SCAN single point, 2 runs (9 atoms): 9 s (320 k-points, light settings) and 22 s (96 k-points, spin-polarised) on 4 vCPUs (AMD EPYC).", "r²SCAN single point, 14 runs (spin-polarised): from 6 s (9 atoms, 320 k-points, light settings) to 2.5 min (36 atoms, 120 k-points, light settings) on 16 vCPUs, summing to 9.0 min.", "r²SCAN relaxation, 3 runs (spin-polarised): from 29 s (9 atoms, 360 k-points, 5 steps) to 53 s (18 atoms, 360 k-points, 4 steps) on 16 vCPUs, summing to 1.9 min.", "r²SCAN single point with band energies, 2 runs (18 atoms, 360 k-points, bands at 233 k-points, spin-polarised): 61 s to 2.5 min each on 16 vCPUs (AMD EPYC).", "r²SCAN single point with density of states (18 atoms, 84 k-points, 672-point k-mesh for the density of states, spin-polarised): 42 s on 16 vCPUs (AMD EPYC).", "r²SCAN+SOC single point with density of states (18 atoms, 84 k-points, 672-point k-mesh for the density of states): 4.0 min on 16 vCPUs (Intel Xeon).", "Together these used 5.1 vCPU-hours."]}}